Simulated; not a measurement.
{"formula": "K6Ge2O7", "space_group": "P2_1/c", "property": "band gap", "method": {"name": "HSE06, without phonons or spin–orbit coupling, but for the values that name the coupling", "program": "dft"}, "values": {"band_gap_eV": 4.9, "gap_type": "direct", "valence_top_at": "Γ", "conduction_bottom_at": "Γ", "least_direct_gap_eV": 4.9, "band_gap_with_spin_orbit_eV": 4.9}, "structure": {"cell": {"a": 6.528, "b": 9.082, "c": 11.119, "beta": 124.14}, "sites": [["K", "4e", 0.0964, 0.2107, 0.2201], ["K", "4e", 0.2932, 0.5266, 0.0442], ["K", "4e", 0.4539, 0.1494, 0.0761], ["Ge", "4e", 0.1852, 0.6426, 0.6315], ["O", "2a", 0, 0, 0], ["O", "4e", 0.0098, 0.2037, 0.4353], ["O", "4e", 0.2511, 0.5872, 0.8], ["O", "4e", 0.4508, 0.6632, 0.6301]], "relaxed_in": "r²SCAN", "starting_structure": "a calculated one from the Materials Project"}, "ground_state": {"method": "r²SCAN", "program": "dft", "energy_above_hull_meV_per_atom": 0, "band_gap_eV": 3.86, "magnetic_order": "none"}, "notes_on_the_results": {"notes": ["Spin–orbit coupling doesn't change the gap in r²SCAN on this structure, and so is taken not to change HSE06's.", "The remaining notes are on the crystal's structure and ground state.", "The crystal's relaxation began in space group Pc with 30 atoms in the primitive cell, and ended within 0.03 Å of the higher symmetry of space group P2_1/c."], "on_the_method": {"known_error": "In our tests on crystals other than halides to which it gave 4 to 6 eV, HSE06 missed 14 measured band gaps by 0.4 eV on average, nearly always too narrow, and 28 edges of absorption by as much, either way."}}, "run_times": {"this_property": ["HSE06 single point with band energies (30 atoms, 12 k-points, bands at 6 k-points): 44 s on 16 vCPUs (AMD EPYC).", "r²SCAN+SOC single point with band energies (30 atoms, 16 k-points, with a search for the band edges over many further k-points): 73 s on 16 vCPUs (AMD EPYC).", "Together these used 31 vCPU-minutes.", "Of these, the runs added for a study of the band edges with spin–orbit coupling (methods run: r²SCAN+SOC) used 19 vCPU-minutes.", "A calculation may also rest on runs that weren't added for it."]}}